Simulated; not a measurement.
{"series": "AlN with 8 X on cation sites, in a cell of 48 formula units, with the dopants confined to every second basal plane, stress-free", "what_changes": "the element X", "about": "These values are gathered from the members' own records, and the series may have further members that aren't given here. A pair of members is compared in the methods that have both. The methods disagree on it if two put it in opposite orders, each by more than any stated margin, and it's otherwise too close to tell if one is within that margin. Signs are counted likewise. A percentage is null where the mean size is within the margin. Agreement between methods doesn't show that they're right.", "quantities": [{"quantity": "the rock salt phase's energy over the wurtzite phase's, in meV per formula unit", "methods_and_checks": ["DFT, from structures that the learned potential PET-MAD proposed. Each semilocal functional has its own relaxations, and any other method is a single point on those of r²SCAN+rVV10. Rock salt's cations are always quasi-random. The nearest checks against measurements follow, for r²SCAN+rVV10. The dopant's share past which rock salt is lower than wurtzite, against where it first appears in films: 33% off on 4 values (mark 25%). This missed our marks. It's 49% against 35 to 40% in AlScN, 37% against 58% in ZnMgO, and 19% against 30% in AlCrN."], "members": [{"member": "Sc", "r²SCAN+rVV10": 194.5, "r²SCAN": 238.3, "PBEsol": 108.7, "LDA": 89.7, "HSE06": 192.3}, {"member": "B", "r²SCAN+rVV10": 391.3, "r²SCAN": 418.9, "PBEsol": 322.1, "LDA": 318.8, "HSE06": 387.6}, {"member": "Y", "r²SCAN+rVV10": 326.5, "r²SCAN": 367.7, "PBEsol": 231.2, "LDA": 223.8, "HSE06": 322.1}, {"member": "La", "note": "No value, as the rock salt phase distorted past our own limit of 0.40 Å rms."}, {"member": "In", "r²SCAN+rVV10": 451.5, "r²SCAN": 495.8, "PBEsol": 372.6, "LDA": 368.5, "HSE06": 460.1}], "agreement": {"margin": 2.0, "all methods": {"on_each_member's_sign": {"agree": 4, "disagree": 0}, "on_each_pair's_order": {"agree": 6, "disagree": 0}}, "r²SCAN against r²SCAN+rVV10": {"on_each_member's_sign": {"agree": 4, "disagree": 0}, "on_each_pair's_order": {"agree": 6, "disagree": 0}, "mean_difference": 39.2, "mean_absolute_difference_as_percent_of_the_mean_size": 11.5, "mean_absolute_difference_in_changes_between_members_as_percent_of_their_mean_size": 6.3}, "PBEsol against r²SCAN+rVV10": {"on_each_member's_sign": {"agree": 4, "disagree": 0}, "on_each_pair's_order": {"agree": 6, "disagree": 0}, "mean_difference": -82.3, "mean_absolute_difference_as_percent_of_the_mean_size": 24.1, "mean_absolute_difference_in_changes_between_members_as_percent_of_their_mean_size": 10.2}, "LDA against r²SCAN+rVV10": {"on_each_member's_sign": {"agree": 4, "disagree": 0}, "on_each_pair's_order": {"agree": 6, "disagree": 0}, "mean_difference": -90.8, "mean_absolute_difference_as_percent_of_the_mean_size": 26.6, "mean_absolute_difference_in_changes_between_members_as_percent_of_their_mean_size": 14.0}, "HSE06 against r²SCAN+rVV10": {"on_each_member's_sign": {"agree": 4, "disagree": 0}, "on_each_pair's_order": {"agree": 6, "disagree": 0}, "mean_difference": -0.425, "mean_absolute_difference_as_percent_of_the_mean_size": 1.4, "mean_absolute_difference_in_changes_between_members_as_percent_of_their_mean_size": 4.8}}}, {"quantity": "the wurtzite phase's gap, in eV", "methods_and_checks": ["DFT, from structures that the learned potential PET-MAD proposed. Each semilocal functional has its own relaxations, and any other method is a single point on those of r²SCAN+rVV10. The gap counts a defect's level. The nearest checks against measurements follow. The HSE06 gap, against AlScN, AlBN, AlYN and ZnMgO films: 12% off on 13 values (mark 10%); the changes are 39% off; 7 of 8 go the right way. This missed our marks."], "members": [{"member": "Sc", "r²SCAN+rVV10": 4.15, "r²SCAN": 4.18, "PBEsol": 3.68, "LDA": 3.68, "HSE06": 5.01}, {"member": "B", "r²SCAN+rVV10": 4.17, "r²SCAN": 4.18, "PBEsol": 3.52, "LDA": 3.56, "HSE06": 4.94}, {"member": "Y", "r²SCAN+rVV10": 3.51, "r²SCAN": 3.54, "PBEsol": 2.97, "LDA": 3.09, "HSE06": 4.26}, {"member": "La", "r²SCAN+rVV10": 2.41, "r²SCAN": 2.44, "PBEsol": 1.98, "LDA": 2.0, "HSE06": 3.19}, {"member": "In", "r²SCAN+rVV10": 3.22, "r²SCAN": 3.23, "PBEsol": 2.67, "LDA": 2.86, "HSE06": 4.01}], "agreement": {"margin": 0.03, "all methods": {"on_each_member's_sign": {"agree": 5, "disagree": 0}, "on_each_pair's_order": {"agree": 9, "disagree": 0, "too_close_to_tell": 1}}, "r²SCAN against r²SCAN+rVV10": {"on_each_member's_sign": {"agree": 5, "disagree": 0}, "on_each_pair's_order": {"agree": 9, "disagree": 0, "too_close_to_tell": 1}, "mean_difference": 0.022, "mean_absolute_difference_as_percent_of_the_mean_size": 0.6, "mean_absolute_difference_in_changes_between_members_as_percent_of_their_mean_size": 1.3}, "PBEsol against r²SCAN+rVV10": {"on_each_member's_sign": {"agree": 5, "disagree": 0}, "on_each_pair's_order": {"agree": 9, "disagree": 0, "too_close_to_tell": 1}, "mean_difference": -0.528, "mean_absolute_difference_as_percent_of_the_mean_size": 15.1, "mean_absolute_difference_in_changes_between_members_as_percent_of_their_mean_size": 11.7}, "LDA against r²SCAN+rVV10": {"on_each_member's_sign": {"agree": 5, "disagree": 0}, "on_each_pair's_order": {"agree": 9, "disagree": 0, "too_close_to_tell": 1}, "mean_difference": -0.454, "mean_absolute_difference_as_percent_of_the_mean_size": 13.0, "mean_absolute_difference_in_changes_between_members_as_percent_of_their_mean_size": 12.6}, "HSE06 against r²SCAN+rVV10": {"on_each_member's_sign": {"agree": 5, "disagree": 0}, "on_each_pair's_order": {"agree": 9, "disagree": 0, "too_close_to_tell": 1}, "mean_difference": 0.79, "mean_absolute_difference_as_percent_of_the_mean_size": 22.6, "mean_absolute_difference_in_changes_between_members_as_percent_of_their_mean_size": 5.4}}}, {"quantity": "the barrier to uniform reversal by the layered hexagonal structure, in meV per formula unit", "methods_and_checks": ["DFT, from structures that the learned potential PET-MAD proposed. Each semilocal functional has its own relaxations, and any other method is a single point on those of r²SCAN+rVV10. A barrier is its top over the starting state, so it leaves out the larger climb from any lower structure on the way. Barriers have no measured values. The nearest checks against measurements follow, for r²SCAN+rVV10. The steepest slope of a uniform reversal's energy against its polarisation, in stress-free cells, against alloy films' coercive fields: 4.0 times as large on 9 values (mark 50%). This missed our marks. In clamped AlScN it's 6 times. Films switch by nuclei and moving walls. That slope's relative changes, against those of coercive fields: the changes are 39% off; 12 of 14 go the right way. This met our marks."], "members": [{"member": "Sc", "r²SCAN+rVV10": 158.1, "r²SCAN": 167.5, "PBEsol": 124.0, "LDA": 120.1, "HSE06": 154.5}, {"member": "B", "r²SCAN+rVV10": 316.3, "r²SCAN": 320.3, "PBEsol": 287.8, "LDA": 293.0, "HSE06": 315.6}, {"member": "Y", "r²SCAN+rVV10": 263.2, "r²SCAN": 272.0, "PBEsol": 214.1, "LDA": 216.8, "HSE06": 253.1}, {"member": "La", "r²SCAN+rVV10": 317.1, "r²SCAN": 314.2, "PBEsol": 267.6, "LDA": 275.1, "HSE06": 298.8}, {"member": "In", "r²SCAN+rVV10": 334.2, "r²SCAN": 343.5, "PBEsol": 299.0, "LDA": 303.5, "HSE06": 333.2}], "agreement": {"margin": 2.0, "all methods": {"on_each_member's_sign": {"agree": 5, "disagree": 0}, "on_each_pair's_order": {"agree": 9, "disagree": 0, "too_close_to_tell": 1}}, "r²SCAN against r²SCAN+rVV10": {"on_each_member's_sign": {"agree": 5, "disagree": 0}, "on_each_pair's_order": {"agree": 9, "disagree": 0, "too_close_to_tell": 1}, "mean_difference": 5.72, "mean_absolute_difference_as_percent_of_the_mean_size": 2.5, "mean_absolute_difference_in_changes_between_members_as_percent_of_their_mean_size": 7.4}, "PBEsol against r²SCAN+rVV10": {"on_each_member's_sign": {"agree": 5, "disagree": 0}, "on_each_pair's_order": {"agree": 9, "disagree": 0, "too_close_to_tell": 1}, "mean_difference": -39.3, "mean_absolute_difference_as_percent_of_the_mean_size": 14.1, "mean_absolute_difference_in_changes_between_members_as_percent_of_their_mean_size": 14.0}, "LDA against r²SCAN+rVV10": {"on_each_member's_sign": {"agree": 5, "disagree": 0}, "on_each_pair's_order": {"agree": 9, "disagree": 0, "too_close_to_tell": 1}, "mean_difference": -36.1, "mean_absolute_difference_as_percent_of_the_mean_size": 13.0, "mean_absolute_difference_in_changes_between_members_as_percent_of_their_mean_size": 14.2}, "HSE06 against r²SCAN+rVV10": {"on_each_member's_sign": {"agree": 5, "disagree": 0}, "on_each_pair's_order": {"agree": 9, "disagree": 0, "too_close_to_tell": 1}, "mean_difference": -6.74, "mean_absolute_difference_as_percent_of_the_mean_size": 2.4, "mean_absolute_difference_in_changes_between_members_as_percent_of_their_mean_size": 10.9}}}, {"quantity": "the barrier on the lowest free path found, in meV per formula unit", "methods_and_checks": ["DFT, from structures that the learned potential PET-MAD proposed. Each semilocal functional has its own relaxations, and any other method is a single point on those of r²SCAN+rVV10. A barrier is its top over the starting state, so it leaves out the larger climb from any lower structure on the way. On a free path the rows of atoms needn't reverse in step, so its barrier depends on the cell's size. The main method is r²SCAN+rVV10. The other methods have only the saddle that is highest in the main one. Barriers have no measured values. The nearest checks against measurements follow, for r²SCAN+rVV10. The steepest slope of a uniform reversal's energy against its polarisation, in stress-free cells, against alloy films' coercive fields: 4.0 times as large on 9 values (mark 50%). This missed our marks. In clamped AlScN it's 6 times. Films switch by nuclei and moving walls. That slope's relative changes, against those of coercive fields: the changes are 39% off; 12 of 14 go the right way. This met our marks."], "members": [{"member": "Sc", "r²SCAN+rVV10": 81.3, "r²SCAN": 77.9, "PBEsol": 78.5, "LDA": 82.0, "HSE06": 77.3}, {"member": "B", "r²SCAN+rVV10": 80.0, "r²SCAN": 72.9, "PBEsol": 82.9, "LDA": 87.2, "HSE06": 78.6}, {"member": "Y", "r²SCAN+rVV10": 71.6, "r²SCAN": 68.1, "PBEsol": 70.5, "LDA": 73.6, "HSE06": 67.5}, {"member": "La", "r²SCAN+rVV10": 59.1, "r²SCAN": 56.7, "PBEsol": 55.0, "LDA": 57.5, "HSE06": 55.8}, {"member": "In", "r²SCAN+rVV10": 96.3, "r²SCAN": 91.8, "PBEsol": 93.4, "LDA": 97.7, "HSE06": 91.5}], "agreement": {"margin": 2.0, "all methods": {"on_each_member's_sign": {"agree": 5, "disagree": 0}, "on_each_pair's_order": {"agree": 9, "disagree": 1}}, "r²SCAN against r²SCAN+rVV10": {"on_each_member's_sign": {"agree": 5, "disagree": 0}, "on_each_pair's_order": {"agree": 9, "disagree": 0, "too_close_to_tell": 1}, "mean_difference": -4.18, "mean_absolute_difference_as_percent_of_the_mean_size": 5.4, "mean_absolute_difference_in_changes_between_members_as_percent_of_their_mean_size": 12.5}, "PBEsol against r²SCAN+rVV10": {"on_each_member's_sign": {"agree": 5, "disagree": 0}, "on_each_pair's_order": {"agree": 9, "disagree": 0, "too_close_to_tell": 1}, "mean_difference": -1.6, "mean_absolute_difference_as_percent_of_the_mean_size": 3.6, "mean_absolute_difference_in_changes_between_members_as_percent_of_their_mean_size": 18.8}, "LDA against r²SCAN+rVV10": {"on_each_member's_sign": {"agree": 5, "disagree": 0}, "on_each_pair's_order": {"agree": 9, "disagree": 0, "too_close_to_tell": 1}, "mean_difference": 1.94, "mean_absolute_difference_as_percent_of_the_mean_size": 3.3, "mean_absolute_difference_in_changes_between_members_as_percent_of_their_mean_size": 22.5}, "HSE06 against r²SCAN+rVV10": {"on_each_member's_sign": {"agree": 5, "disagree": 0}, "on_each_pair's_order": {"agree": 9, "disagree": 0, "too_close_to_tell": 1}, "mean_difference": -3.52, "mean_absolute_difference_as_percent_of_the_mean_size": 4.5, "mean_absolute_difference_in_changes_between_members_as_percent_of_their_mean_size": 9.0}}}, {"quantity": "the polarisation that reverses by the layered hexagonal structure, in μC/cm²", "methods_and_checks": ["DFT, from structures that the learned potential PET-MAD proposed. Each semilocal functional has its own relaxations, and any other method is a single point on those of r²SCAN+rVV10. The nearest checks against measurements follow, for r²SCAN+rVV10. The polarisation, against the remanent one of AlScN, AlBN, AlYN, AlGdN, GaScN and ZnMgO films: 7% off on 15 values (mark 10%); the changes are 37% off; 6 of 6 go the right way. This met our marks."], "members": [{"member": "Sc", "r²SCAN+rVV10": 124.4, "r²SCAN": 124.4, "PBEsol": 123.3, "LDA": 125.0}, {"member": "B", "r²SCAN+rVV10": 144.6, "r²SCAN": 144.3, "PBEsol": 143.6, "LDA": 146.0}, {"member": "Y", "r²SCAN+rVV10": 121.6, "r²SCAN": 121.4, "PBEsol": 120.3, "LDA": 122.1}, {"member": "La", "r²SCAN+rVV10": 122.2, "r²SCAN": 121.7, "PBEsol": 120.8, "LDA": 122.9}, {"member": "In", "r²SCAN+rVV10": 131.5, "r²SCAN": 131.2, "PBEsol": 130.9, "LDA": 133.1}], "agreement": {"margin": 0.3, "all methods": {"on_each_member's_sign": {"agree": 5, "disagree": 0}, "on_each_pair's_order": {"agree": 9, "disagree": 0, "too_close_to_tell": 1}}, "r²SCAN against r²SCAN+rVV10": {"on_each_member's_sign": {"agree": 5, "disagree": 0}, "on_each_pair's_order": {"agree": 9, "disagree": 0, "too_close_to_tell": 1}, "mean_difference": -0.26, "mean_absolute_difference_as_percent_of_the_mean_size": 0.2, "mean_absolute_difference_in_changes_between_members_as_percent_of_their_mean_size": 2.0}, "PBEsol against r²SCAN+rVV10": {"on_each_member's_sign": {"agree": 5, "disagree": 0}, "on_each_pair's_order": {"agree": 10, "disagree": 0}, "mean_difference": -1.08, "mean_absolute_difference_as_percent_of_the_mean_size": 0.8, "mean_absolute_difference_in_changes_between_members_as_percent_of_their_mean_size": 3.4}, "LDA against r²SCAN+rVV10": {"on_each_member's_sign": {"agree": 5, "disagree": 0}, "on_each_pair's_order": {"agree": 10, "disagree": 0}, "mean_difference": 0.96, "mean_absolute_difference_as_percent_of_the_mean_size": 0.7, "mean_absolute_difference_in_changes_between_members_as_percent_of_their_mean_size": 5.4}}}]}